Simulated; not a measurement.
{"material": "Sr₀.₅Pb₀.₅HfO₃/Ba₀.₅Ca₀.₅Sn₀.₇₅Ti₀.₂₅O₃ on Ba₀.₅Ca₀.₅Sn₀.₇₅Ti₀.₂₅O₃(001)", "family": "junctions of perovskite oxides", "design": {"substrate": "Ba0.5Ca0.5Sn0.75Ti0.25O3", "face": "001", "first": "Sr0.5Pb0.5HfO3", "second": "Ba0.5Ca0.5Sn0.75Ti0.25O3"}, "junction": "Sr₀.₅Pb₀.₅HfO₃/Ba₀.₅Ca₀.₅Sn₀.₇₅Ti₀.₂₅O₃ on Ba₀.₅Ca₀.₅Sn₀.₇₅Ti₀.₂₅O₃(001)", "structure": "perovskite", "substrate": "Ba₀.₅Ca₀.₅Sn₀.₇₅Ti₀.₂₅O₃", "face": "(001)", "method": {"program": "dft", "version": "0.2.0 for most permittivities and relaxations of superlattices", "settings": "PAW at 520 eV. Each layer is relaxed in r²SCAN as a strained bulk crystal. Its band edges are those of a dielectric-dependent hybrid, which is PBE0 with its share of exact exchange set once to the inverse of the layer's electronic permittivity in r²SCAN. r²SCAN adds the shifts from a finer k-mesh and from spin–orbit coupling. The potentials at the atoms of an r²SCAN superlattice line up the two layers, whose middles are held while the interfaces relax, and the barriers are the mean of its two interfaces'."}, "check_against_measurements": {"summary": "The barrier for holes was compared with five measured junctions (Schafranek et al., 2011; Treske et al., 2015; Baniecki et al., 2017; Kim et al., 2019; Hoffmann et al., 2026), which are too few for a verdict. Two of the five are photoemission values that their authors think 0.3 and 0.4 eV too small, and two more junctions were left out since laboratories disagree. Its mean error was 0.58 eV in a value, more than the measured values' mean size of 0.34 eV, and 0.43 eV in a change between two junctions, which beats predicting no change (0.73 eV) only through one of the five. Two barriers calculated as 1.1 eV were measured as 0.16 and 0.30 eV, and one calculated as −0.54 eV as 0.15 eV. HSE06, which hadn't been chosen beforehand, did better on the same five, with 0.37 eV in a value and 0.16 eV in a change. The barrier for electrons did worse than predicting no change, with a mean error of 1.2 eV on six junctions, whose values were derived from valence offsets and gaps, or from tunnelling fits that their authors call underestimates (Kim et al., 2017 and 2019; Cho et al., 2021). Alloys and the gaps are unchecked.", "properties": {"barrier for holes": {"bar": "missed, with too few cases, an error in a change of 0.43 eV, against a bar of 0.35 and 0.73 for predicting no change, and an error in a value of 0.58 eV, against a bar of 0.17", "least_change_taken_as_resolved": "0.75 eV"}}, "failed": {"barrier for electrons": "an error in a change of 0.83 eV, against a bar of 0.13 and 0.27 for predicting no change"}}, "warnings": "An alloy is one small ordered cell, the interfaces are undoped, and the atoms don't vibrate. Whether a layer could be grown, or would relax its strain, separate or take another structure, is untested. Each bulk layer keeps a centre of inversion, so a ferroelectric is calculated unpolarised. The superlattice's free planes can polarise. In five junctions with a titanate, barring their moves in the plane changed the r²SCAN line-up by up to 0.05 eV. Relaxed in the DFT code's r²SCAN, eleven alloys' lattice constants lay from 0.1% below to 0.8% above the interpolated ones, so an alloy's strains can be out by that much. Two B cations in equal amounts are in rock-salt order, whose gap may be far from a random alloy's. The layers share an AO plane at one interface and a BO₂ plane at the other, and the barriers are the mean of the two. Those planes leave no charge even where the cations' valences differ, so any electron gas is left out.", "definitions": "The barrier for electrons is the second layer's conduction edge less the first's, and that for holes is the first's valence edge less the second's. Of the four methods, the last is the result, and the only one that the check against measurements speaks of. The substrate only sets the lattice in the plane. Strain is positive under tension, against a lattice that in an alloy is interpolated linearly between calculated ones.", "barriers_from_the_first_layer_into_the_second_eV": {"r²SCAN": {"electrons": -0.925, "holes": 0.72}, "HSE06": {"electrons": -0.883, "holes": 1.063}, "dielectric-dependent hybrid": {"electrons": -0.831, "holes": 1.164}, "that hybrid with spin–orbit coupling": {"electrons": -0.109, "holes": 1.17}}, "calculated_alignment": "staggered (type II)", "layers": [{"material": "Sr₀.₅Pb₀.₅HfO₃", "is_an_ordered_model_of_an_alloy": true, "strains_along_the_cell_vectors_in_the_plane_percent": [-2.21, -2.21], "principal_strains_in_the_plane_percent": [-2.21, -2.21], "strain_along_the_growth_percent": 2.29, "mean_bonds_A": {"Hf–O": 2.071}, "mean_B_O_B_angles_degrees": {"in the plane": 154.4, "across the plane": 170.7}, "electronic_permittivity_r2scan": 4.92, "share_of_exact_exchange": 0.203, "orbitals_of_the_edges_r2scan": {"valence": {"O 2p": 0.759, "Pb 6s": 0.234}, "conduction": {"O 2s": 0.114, "O 2p": 0.1, "Hf 5s": 0.006, "Hf 6s": 0.011, "Hf 5d": 0.053, "Sr 5s": 0.057, "Pb 6p": 0.653}}, "gap_eV": {"r²SCAN": 3.688, "HSE06": 4.284, "dielectric-dependent hybrid": 4.64, "that hybrid with spin–orbit coupling": 3.915}, "structure_before_relaxing_A": {"symbols": ["O", "O", "O", "O", "O", "O", "O", "O", "O", "O", "O", "O", "Hf", "Hf", "Hf", "Hf", "Sr", "Pb", "Sr", "Pb"], "cell": [[5.669, 0.0, 0.0], [0.0, 5.669, 0.0], [0.0, 0.0, 8.308565]], "positions": [[1.275525, 1.558975, -0.207719], [4.110025, 1.275525, 0.207719], [1.558975, 4.393475, -0.207719], [4.393475, 4.110025, 0.207719], [0.283443, 0.0, 2.077141], [2.551057, 2.8345, 2.077141], [1.558975, 1.275525, 4.362002], [4.393475, 1.558975, 3.946563], [1.275525, 4.110025, 4.362002], [4.110025, 4.393475, 3.946563], [-0.283443, 0.0, 6.231424], [3.117943, 2.8345, 6.231424], [0.0, 0.0, 0.0], [2.8345, 2.8345, 0.0], [0.0, 0.0, 4.154282], [2.8345, 2.8345, 4.154282], [2.8345, 0.0, 2.077141], [0.0, 2.8345, 2.077141], [2.8345, 0.0, 6.231424], [0.0, 2.8345, 6.231424]]}, "structure_after_relaxing_A": {"symbols": ["O", "O", "O", "O", "O", "O", "O", "O", "O", "O", "O", "O", "Hf", "Hf", "Hf", "Hf", "Sr", "Pb", "Sr", "Pb"], "cell": [[5.669, 0.0, 0.0], [0.0, 5.669, 0.0], [0.0, -0.03727, 8.385551]], "positions": [[1.117563, 1.680689, 8.279425], [3.922929, 1.089862, 0.091253], [1.746071, 4.541868, 8.294298], [4.551437, 3.951041, 0.106127], [0.155563, -0.009318, 2.096388], [2.649026, 2.825182, 2.096388], [1.746071, 1.071227, 4.284029], [4.551437, 1.699324, 4.086649], [1.117563, 3.932406, 4.298902], [3.922929, 4.560503, 4.101523], [5.513437, -0.027953, 6.289163], [3.019974, 2.806547, 6.289163], [0.0, 0.0, -0.0], [2.8345, 2.8345, -0.0], [0.0, -0.018635, 4.192776], [2.8345, 2.815865, 4.192776], [2.816873, -0.009318, 2.096388], [0.07003, 2.825182, 2.096388], [2.852127, -0.027953, 6.289163], [-0.07003, 2.806547, 6.289163]]}}, {"material": "Ba₀.₅Ca₀.₅Sn₀.₇₅Ti₀.₂₅O₃", "is_an_ordered_model_of_an_alloy": true, "strains_along_the_cell_vectors_in_the_plane_percent": [0.0, 0.0], "principal_strains_in_the_plane_percent": [0.0, 0.0], "strain_along_the_growth_percent": 0.67, "mean_bonds_A": {"Sn–O": 2.061, "Ti–O": 1.979}, "mean_B_O_B_angles_degrees": {"in the plane": 162.1, "across the plane": 159.3}, "electronic_permittivity_r2scan": 4.42, "share_of_exact_exchange": 0.226, "orbitals_of_the_edges_r2scan": {"valence": {"O 2p": 0.988, "Ba 5p": 0.008}, "conduction": {"O 2s": 0.181, "O 2p": 0.198, "Sn 5s": 0.381, "Ti 4s": 0.01, "Ti 3d": 0.154, "Ba 6s": 0.051, "Ca 4s": 0.016}}, "gap_eV": {"r²SCAN": 3.483, "HSE06": 4.465, "dielectric-dependent hybrid": 4.974, "that hybrid with spin–orbit coupling": 4.977}, "structure_before_relaxing_A": {"symbols": ["O", "O", "O", "O", "O", "O", "O", "O", "O", "O", "O", "O", "Sn", "Sn", "Sn", "Ti", "Ba", "Ca", "Ba", "Ca"], "cell": [[5.669, 0.0, 0.0], [0.0, 5.669, 0.0], [0.0, 0.0, 8.018]], "positions": [[1.275525, 1.558975, -0.200429], [4.110025, 1.275525, 0.200429], [1.558975, 4.393475, -0.200429], [4.393475, 4.110025, 0.200429], [0.283479, 0.0, 2.0045], [2.551021, 2.8345, 2.0045], [1.275525, 1.558975, 4.209429], [4.110025, 1.275525, 3.808571], [1.558975, 4.393475, 4.209429], [4.393475, 4.110025, 3.808571], [-0.283479, 0.0, 6.0135], [3.117979, 2.8345, 6.0135], [0.0, 0.0, 0.0], [2.8345, 2.8345, 0.0], [0.0, 0.0, 4.009], [2.8345, 2.8345, 4.009], [2.8345, 0.0, 2.0045], [0.0, 2.8345, 2.0045], [2.8345, 0.0, 6.0135], [0.0, 2.8345, 6.0135]]}, "structure_after_relaxing_A": {"symbols": ["O", "O", "O", "O", "O", "O", "O", "O", "O", "O", "O", "O", "Sn", "Sn", "Sn", "Ti", "Ba", "Ca", "Ba", "Ca"], "cell": [[5.669, 0.0, 0.0], [0.0, 5.669, 0.0], [-0.01207, 0.027863, 8.071525]], "positions": [[1.146958, 1.701718, 7.6961], [4.049919, 1.215547, -0.090377], [1.607011, 4.481316, 8.161902], [4.509972, 3.995145, 0.375425], [0.12158, 0.410142, 2.025161], [2.576674, 2.654694, 2.076191], [1.302914, 1.595966, 4.327322], [4.162601, 1.420814, 4.108269], [1.494328, 4.276049, 3.963256], [4.354016, 4.100897, 3.744203], [5.53535, -0.382279, 6.046365], [3.080255, 3.042169, 5.995335], [0.0, 0.0, -0.0], [2.8345, 2.8345, -0.0], [-0.006035, 0.013932, 4.035763], [2.828465, 2.848432, 4.035763], [2.89368, -0.017946, 2.058333], [0.119359, 2.817914, 2.118592], [2.763249, 0.045809, 6.013192], [-0.131429, 2.878949, 5.952933]]}}], "superlattice": {"thicknesses_A": {"Ba₀.₅Ca₀.₅Sn₀.₇₅Ti₀.₂₅O₃": 22.2, "Sr₀.₅Pb₀.₅HfO₃": 27.3}, "atoms_held": [1, 3, 6, 8, 11, 14, 17, 20, 23, 26, 29, 31, 34, 36, 39, 42, 45, 48, 51, 53, 56, 59, 63, 66, 70, 73, 76, 79, 82, 85, 89, 92, 95, 98, 102, 105, 108, 111, 115, 118], "structure_before_relaxing_A": {"symbols": ["O", "O", "O", "O", "O", "O", "O", "O", "O", "O", "O", "O", "O", "O", "O", "O", "O", "O", "O", "O", "O", "O", "O", "O", "O", "O", "O", "O", "O", "O", "O", "O", "O", "Sn", "Sn", "Sn", "Sn", "Sn", "Sn", "Sn", "Sn", "Ti", "Ti", "Ti", "Ba", "Ba", "Ba", "Ca", "Ca", "Ca", "Ba", "Ba", "Ca", "Ca", "Ca", "O", "O", "O", "O", "O", "O", "O", "O", "O", "O", "O", "O", "O", "O", "O", "O", "O", "O", "O", "O", "O", "O", "O", "O", "O", "O", "O", "O", "O", "O", "O", "O", "O", "O", "O", "O", "O", "O", "O", "Hf", "Hf", "Hf", "Hf", "Hf", "Hf", "Hf", "Hf", "Hf", "Hf", "Hf", "Hf", "Hf", "Sr", "Sr", "Sr", "Pb", "Pb", "Pb", "Sr", "Sr", "Sr", "Sr", "Pb", "Pb", "Pb"], "cell": [[5.669, 0.0, 0.0], [0.0, 5.669, 0.0], [-0.033192, -0.044504, 49.449734]], "positions": [[1.125836, 1.629351, 49.074309], [1.146958, 1.701718, 7.6961], [1.134888, 1.729581, 15.767625], [4.037849, 1.24341, 7.981148], [4.025779, 1.271273, 16.052673], [1.619081, 4.453453, 0.090377], [1.607011, 4.481316, 8.161902], [1.594941, 4.509179, 16.233427], [4.497902, 4.023008, 8.44695], [4.485832, 4.050871, 16.518475], [0.12158, 0.410142, 2.025161], [0.10951, 0.438005, 10.096686], [0.09744, 0.465868, 18.168211], [2.576674, 2.654694, 2.076191], [2.564604, 2.682557, 10.147716], [2.552534, 2.71042, 18.219241], [1.302914, 1.595966, 4.327322], [1.290844, 1.623829, 12.398847], [1.278774, 1.651692, 20.470372], [4.162601, 1.420814, 4.108269], [4.150531, 1.448677, 12.179794], [4.138461, 1.47654, 20.251319], [1.494328, 4.276049, 3.963256], [1.482258, 4.303912, 12.034781], [1.470188, 4.331775, 20.106306], [4.354016, 4.100897, 3.744203], [4.341946, 4.12876, 11.815728], [4.329876, 4.156623, 19.887253], [5.53535, 5.286721, 6.046365], [5.52328, 5.314584, 14.11789], [3.080255, 3.042169, 5.995335], [3.068185, 3.070032, 14.06686], [3.056115, 3.097895, 22.138385], [0.0, -0.0, -0.0], [5.65693, 0.027863, 8.071525], [5.64486, 0.055726, 16.14305], [2.82243, 2.862363, 8.071525], [2.81036, 2.890226, 16.14305], [5.662965, 0.013932, 4.035763], [5.650895, 0.041795, 12.107288], [5.638825, 0.069658, 20.178813], [2.828465, 2.848432, 4.035763], [2.816395, 2.876295, 12.107288], [2.804325, 2.904158, 20.178813], [2.89368, 5.651054, 2.058333], [2.88161, 0.009917, 10.129858], [2.86954, 0.03778, 18.201383], [0.119359, 2.817914, 2.118592], [0.107289, 2.845777, 10.190117], [0.095219, 2.87364, 18.261642], [2.763249, 0.045809, 6.013192], [2.751179, 0.073672, 14.084717], [5.537571, 2.878949, 5.952933], [5.525501, 2.906812, 14.024458], [5.513431, 2.934675, 22.095983], [1.08437, 1.785265, 24.186955], [1.08437, 1.747995, 32.572506], [1.08437, 1.710725, 40.958057], [3.889737, 1.157168, 24.384334], [3.889736, 1.119898, 32.769885], [3.889736, 1.082628, 41.155436], [3.922929, 1.089862, 0.091253], [1.712878, 4.646444, 24.201828], [1.712878, 4.609174, 32.587379], [1.712878, 4.571904, 40.97293], [4.518244, 4.018347, 24.399208], [4.518244, 3.981077, 32.784759], [4.518244, 3.943807, 41.17031], [4.551437, 3.951041, 0.106127], [0.12237, 0.057988, 26.389469], [0.12237, 0.020718, 34.77502], [0.12237, -0.016552, 43.160571], [2.615834, 2.892488, 26.389469], [2.615834, 2.855218, 34.77502], [2.615834, 2.817948, 43.160571], [1.712878, 1.138533, 28.57711], [1.712878, 1.101263, 36.962661], [1.712878, 1.063993, 45.348212], [4.518244, 1.76663, 28.37973], [4.518244, 1.72936, 36.765281], [4.518244, 1.69209, 45.150832], [1.08437, 3.999712, 28.591983], [1.08437, 3.962442, 36.977534], [1.08437, 3.925172, 45.363085], [3.889737, 4.627809, 28.394604], [3.889737, 4.590539, 36.780155], [3.889737, 4.553269, 45.165706], [5.480244, 0.076623, 22.196693], [5.480244, 0.039353, 30.582244], [5.480244, 0.002083, 38.967795], [5.480244, -0.035187, 47.353346], [2.986782, 2.873853, 30.582244], [2.986782, 2.836583, 38.967795], [2.986782, 2.799313, 47.353346], [5.635808, 0.067306, 24.293081], [5.635807, 0.030036, 32.678632], [5.635807, -0.007234, 41.064183], [2.801307, 2.901806, 24.293081], [2.801307, 2.864536, 32.678632], [2.801307, 2.827266, 41.064183], [2.8345, 2.8345, -0.0], [5.635807, 0.048671, 28.485857], [5.635807, 0.011401, 36.871408], [5.635807, -0.025869, 45.256959], [2.801307, 2.883171, 28.485857], [2.801307, 2.845901, 36.871408], [2.801307, 2.808631, 45.256959], [2.78368, 0.057988, 26.389469], [2.783681, 0.020718, 34.77502], [2.78368, -0.016552, 43.160571], [0.036837, 2.892488, 26.389469], [0.036837, 2.855218, 34.77502], [0.036837, 2.817948, 43.160571], [2.818934, 0.076623, 22.196693], [2.818934, 0.039353, 30.582244], [2.818935, 0.002083, 38.967795], [2.818934, -0.035187, 47.353346], [5.565777, 2.873853, 30.582244], [5.565777, 2.836583, 38.967795], [5.565777, 2.799313, 47.353346]]}, "structure_after_relaxing_A": {"symbols": ["O", "O", "O", "O", "O", "O", "O", "O", "O", "O", "O", "O", "O", "O", "O", "O", "O", "O", "O", "O", "O", "O", "O", "O", "O", "O", "O", "O", "O", "O", "O", "O", "O", "Sn", "Sn", "Sn", "Sn", "Sn", "Sn", "Sn", "Sn", "Ti", "Ti", "Ti", "Ba", "Ba", "Ba", "Ca", "Ca", "Ca", "Ba", "Ba", "Ca", "Ca", "Ca", "O", "O", "O", "O", "O", "O", "O", "O", "O", "O", "O", "O", "O", "O", "O", "O", "O", "O", "O", "O", "O", "O", "O", "O", "O", "O", "O", "O", "O", "O", "O", "O", "O", "O", "O", "O", "O", "O", "O", "Hf", "Hf", "Hf", "Hf", "Hf", "Hf", "Hf", "Hf", "Hf", "Hf", "Hf", "Hf", "Hf", "Sr", "Sr", "Sr", "Pb", "Pb", "Pb", "Sr", "Sr", "Sr", "Sr", "Pb", "Pb", "Pb"], "cell": [[5.669, 0.0, 0.0], [0.0, 5.669, 0.0], [-0.033192, -0.044504, 49.449734]], "positions": [[1.218606, 1.556611, 49.206976], [1.146958, 1.701718, 7.6961], [1.122999, 1.736261, 15.786007], [4.037849, 1.24341, 7.981148], [4.023115, 1.263207, 16.076417], [1.685767, 4.490565, -0.077745], [1.607011, 4.481316, 8.161902], [1.599017, 4.511787, 16.248009], [4.497902, 4.023008, 8.44695], [4.490353, 4.044154, 16.516183], [0.118234, 0.383197, 2.019987], [0.10951, 0.438005, 10.096686], [0.099118, 0.45236, 18.204323], [2.606813, 2.694666, 2.077979], [2.564604, 2.682557, 10.147716], [2.53776, 2.708925, 18.24366], [1.28943, 1.606642, 4.312047], [1.290844, 1.623829, 12.398847], [1.280839, 1.649083, 20.545231], [4.154394, 1.414366, 4.086515], [4.150531, 1.448677, 12.179794], [4.072011, 1.373873, 20.365561], [1.499568, 4.279308, 3.960119], [1.482258, 4.303912, 12.034781], [1.575113, 4.392206, 20.229827], [4.356254, 4.09655, 3.753187], [4.341946, 4.12876, 11.815728], [4.431523, 4.052606, 19.882725], [5.535959, 5.292486, 6.044051], [5.52328, 5.314584, 14.11789], [3.084346, 3.039351, 6.00027], [3.068185, 3.070032, 14.06686], [3.070467, 3.129238, 22.162909], [0.022584, -0.01205, -0.036266], [5.65693, 0.027863, 8.071525], [5.646628, 0.051493, 16.15723], [2.82243, 2.862363, 8.071525], [2.809979, 2.88495, 16.16327], [5.662438, 0.00986, 4.02938], [5.650895, 0.041795, 12.107288], [5.647908, 0.045974, 20.226967], [2.836623, 2.854472, 4.031222], [2.816395, 2.876295, 12.107288], [2.8097, 2.883685, 20.248847], [2.889893, 5.650558, 2.023924], [2.88161, 0.009917, 10.129858], [2.888792, 0.012964, 18.252221], [0.131727, 2.781653, 2.186924], [0.107289, 2.845777, 10.190117], [0.11006, 2.853186, 18.2106], [2.761018, 0.049868, 6.007036], [2.751179, 0.073672, 14.084717], [5.536018, 2.88333, 5.972054], [5.525501, 2.906812, 14.024458], [5.501277, 2.950034, 22.062568], [1.059166, 1.789777, 23.825009], [1.08437, 1.747995, 32.572506], [1.082601, 1.710448, 40.923035], [3.888307, 1.181927, 24.24596], [3.889736, 1.119898, 32.769885], [3.88639, 1.077936, 41.122944], [4.033226, 1.144347, -0.143105], [1.693688, 4.651548, 24.319354], [1.712878, 4.609174, 32.587379], [1.70518, 4.56524, 41.00204], [4.464251, 4.050194, 24.50014], [4.518244, 3.981077, 32.784759], [4.50473, 3.956268, 41.20257], [4.581702, 3.96672, 0.371175], [0.114998, 0.258193, 26.354731], [0.12237, 0.020718, 34.77502], [0.129427, 0.116672, 43.164143], [2.594003, 2.709674, 26.347701], [2.615834, 2.855218, 34.77502], [2.623859, 2.717125, 43.16117], [1.72038, 1.124066, 28.627615], [1.712878, 1.101263, 36.962661], [1.695943, 1.087085, 45.423916], [4.529705, 1.774861, 28.424714], [4.518244, 1.72936, 36.765281], [4.518669, 1.685801, 45.257296], [1.090399, 4.002946, 28.479438], [1.08437, 3.962442, 36.977534], [1.081739, 3.916984, 45.270782], [3.912422, 4.601019, 28.299536], [3.889737, 4.590539, 36.780155], [3.893714, 4.558834, 45.065545], [5.477297, -0.31771, 22.218306], [5.473686, -0.054282, 30.565113], [5.480244, 0.002083, 38.967795], [5.483913, -0.272473, 47.343582], [2.984571, 2.930701, 30.564305], [2.986782, 2.836583, 38.967795], [3.017444, 3.000462, 47.344528], [5.617649, 0.066994, 24.256208], [5.635807, 0.030036, 32.678632], [5.631879, -0.008055, 41.061514], [2.768822, 2.910512, 24.23771], [2.801307, 2.864536, 32.678632], [2.801244, 2.82086, 41.066046], [2.874489, 2.825359, -0.01957], [5.642343, 0.057408, 28.458648], [5.635807, 0.011401, 36.871408], [5.635318, -0.035201, 45.256625], [2.792937, 2.865615, 28.450793], [2.801307, 2.845901, 36.871408], [2.814682, 2.821044, 45.259946], [2.805424, 0.060726, 26.341564], [2.783681, 0.020718, 34.77502], [2.773308, -0.001916, 43.138626], [0.001159, 2.846786, 26.374685], [0.036837, 2.855218, 34.77502], [0.040976, 2.74844, 43.176183], [2.728736, 0.097367, 22.22224], [2.830995, 0.023191, 30.580346], [2.818935, 0.002083, 38.967795], [2.805804, -0.043425, 47.348035], [5.559161, 2.934688, 30.559144], [5.565777, 2.836583, 38.967795], [5.608244, 2.850902, 47.346809]]}}, "run_times": ["r²SCAN relaxation of a strained layer in the DFT code, 4 runs (20 atoms): 49 to 93 s each on 16 vCPUs (AMD EPYC, Intel Xeon).", "r²SCAN bands and permittivity of a strained layer in the DFT code, 2 runs (20 atoms): 144 to 158 s each on 16 vCPUs (Intel Xeon).", "r²SCAN, HSE06, dielectric-dependent hybrid and spin–orbit levels of a strained layer in the DFT code, 2 runs (20 atoms): 270 to 375 s each on 16 vCPUs (Intel Xeon).", "r²SCAN relaxation of the superlattice (120 atoms): 187 s on 16 vCPUs (AMD EPYC)."]}